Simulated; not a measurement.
{"formula": "YRh2Ir3", "space_group": "P6/mmm", "property": "relaxed structure and formation energy", "method": {"name": "r²SCAN", "program": "our DFT code", "known_error": "On alloys and other crystals with few anions or none in our tests, it missed measured formation enthalpies by 0.05 eV per atom and volumes by 1.5% on average. Its competing phases and elements may have used any of our builds. Put on one zero, their energies agreed within 0.13 meV per atom in nine of ten, but about one magnetic run in fifty ended in another state."}, "notes": ["A learned potential took the relaxation's first steps, and DFT finished it. No distortion of lower symmetry was looked for, except any that an order of spins or orbitals brings, so the crystal may be unstable against one.", "The values with spin–orbit coupling rest on a further run, with no atom moved. All the others leave it out. In our tests on six compounds, our DFT code and VASP differed by 0.01 eV per atom on average in the coupling's effect on the formation energy.", "The hull is built from a list of measured and predicted phases of these elements, in the same method. Most of those were relaxed by a learned potential and then loosely by DFT, which in a few left the potential's cell as it was.", "In our tests the cohesive energies of 22 transition metals missed by 0.4 eV per atom on average, and a compound carries its elements' errors in proportion.", "The states at the Fermi level are averaged over about 0.1 eV.", "The formation energy is relative to hcp Y (ferromagnetic in r²SCAN, unlike the real metal; the moments lower that metal by about 40 meV per Y atom), fcc Rh and fcc Ir.", "Our list of phases has no other structure of this formula, so none was compared."], "values": {"formation_energy_eV_per_atom": -0.37, "energy_above_hull_meV_per_atom": 87, "cohesive_energy_eV_per_atom": 6.43, "band_gap_eV": 0.0, "states_at_fermi_level_per_eV_per_atom": 1.06, "unenhanced_sommerfeld_coefficient_mJ_per_K2_per_mol_of_atoms": 2.5, "density_g_per_cm3": 14.24, "volume_Å3_per_atom": 16.93, "magnetic_order": "none", "formation_energy_with_spin_orbit_eV_per_atom": -0.389, "band_gap_with_spin_orbit_eV": 0.0, "states_at_fermi_level_with_spin_orbit_per_eV_per_atom": 1.05, "dimensions_of_bonding": 3, "is_polar": false, "nearest_neighbours_Å": {"Ir–Ir": 2.61, "Rh–Ir": 2.63, "Y–Rh": 3.01}, "neighbours": {"Y": "6 Rh at 3.01 Å and 12 Ir at 3.38 Å", "Rh": "6 Ir at 2.63 Å, 3 Y at 3.01 Å and 3 Rh at 3.01 Å", "Ir": "4 Ir at 2.61 Å, 4 Rh at 2.63 Å and 4 Y at 3.38 Å [distorted icosahedron]"}, "lowest_mixture_of_other_formulas": [{"formula": "YRhIr2", "space_group": "P6_3/mmc", "share_of_atoms": 0.667, "formation_energy_eV_per_atom": -0.672, "structure_is_by_analogy": true}, {"formula": "Rh4Ir5", "space_group": "I4/mmm", "share_of_atoms": 0.25, "formation_energy_eV_per_atom": -0.028, "structure_is_from": "OQMD"}, {"formula": "Rh2Ir", "space_group": "Immm", "share_of_atoms": 0.083, "formation_energy_eV_per_atom": -0.025, "structure_is_from": "Alexandria"}], "energy_above_that_mixture_meV_per_atom": 87}, "structure": {"cell": {"a": 5.219, "c": 4.307}, "sites": [["Y", "1a", 0, 0, 0], ["Rh", "2c", "1/3", "2/3", 0], ["Ir", "3g", 0.5, 0, 0.5]], "relaxed_in": "r²SCAN", "before_relaxation": {"source": "a calculated one from the Alexandria database", "space_group": "P6/mmm", "cell": {"a": 5.263, "c": 4.339}, "sites": [["Y", "1a", 0, 0, 0], ["Rh", "2c", "1/3", "2/3", 0], ["Ir", "3g", 0.5, 0, 0.5]]}}, "notes_on_the_results": {"notes": ["No lower state came from starting with parallel or opposed spins."]}, "run_times": {"relaxation_and_ground_state": ["The learned potential PET-MAD, first guess at the structure, which DFT may not use (6 atoms): 14 s on 4 vCPUs (AMD EPYC).", "Our DFT code, r²SCAN single point, 18 runs: from 11 s (6 atoms, 392 k-points, light settings) to 67 s (12 atoms, 192 k-points, spin-polarised, light settings) on 4 vCPUs (Intel Xeon), summing to 8.8 min.", "Our DFT code, r²SCAN relaxation (6 atoms, 441 k-points, 4 steps): 17 s on 4 vCPUs (Intel Xeon).", "Our DFT code, r²SCAN single point with band energies (6 atoms, 576 k-points, bands at 192 k-points): 19 s on 4 vCPUs (Intel Xeon).", "Our DFT code, r²SCAN single point with density of states (6 atoms, 252 k-points, 2,016-point k-mesh for the density of states): 18 s on 4 vCPUs (Intel Xeon).", "Our DFT code, r²SCAN+SOC single point with density of states (6 atoms, 252 k-points, 2,016-point k-mesh for the density of states): 27 s on 16 vCPUs (Intel Xeon).", "Together these used 47 vCPU-minutes."]}}